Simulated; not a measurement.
{"formula": "AlP", "space_group": "F-43m", "property": "a dopant's or impurity's charge states, levels and formation energy", "of": {"defect": "interstitial Ru"}, "series": ["Guests between the atoms in AlP (F-43m)", "Ru between the atoms in different crystals"], "results": {"r²SCAN": {"method": {"name": "r²SCAN supercell at one k-point, searched from several starting structures in PBEsol, corrected for its size, and set against HSE06's band edges, with the energies of the states that are stable or nearly so from a larger supercell of 128 atoms", "program": "VASP 6.6.1 for the supercells and the alignment of the band edges, and our DFT code for the host's permittivities, gap in HSE06 and competing phases, with our own scripts for the search, the relaxations and the size correction", "known_error": "As it's run here, against 10 measured levels of interstitials (all in Si or Ge), this method was 0.08 eV off on average, or 7% of the gap (18% at worst), where guessing mid-gap is 27% off. Any that it didn't find in the gap (2) count as at its edge. That passed our mark. As it's run here, against 33 measured levels of 4d and 5d metals on a site (21 in Si or Ge), this method was 0.18 eV off on average, or 14% of the gap (35% at worst), and mostly too high, where guessing mid-gap is 26% off. Any that it didn't find in the gap (5) count as at its edge. That passed our mark. The tests of the method as it's run here weren't blind: the calculation, and our rules for which values count, were refined after results on those cases had been seen, though nothing was fitted to them. Formation energies were checked only for 8 interstitial 3d metals in Si, and were 0.43 eV (16%) from measured ones on average, and mostly too low.", "formation_energies": "They are VASP's, all lowered by 0.04 eV, which is our DFT code's difference from it on single points at a charge of +1, each with its own elements. That is because VASP's PAW files here are lighter."}, "values": {"host_band_gap_in_HSE06_eV": 2.28, "stable_charges": [2, 1, 0, -2], "further_charges_may_be_stable": true, "transition_levels": [{"charges": "+2/+1", "above_valence_band_eV": 0.93, "below_conduction_band_eV": 1.35}, {"charges": "+1/0", "above_valence_band_eV": 1.45, "below_conduction_band_eV": 0.84}, {"charges": "0/-2", "above_valence_band_eV": 2.1, "below_conduction_band_eV": 0.18}], "formation_energy_with_fermi_level_at_valence_band_top_eV": {"+2": 0.64, "+1": 1.57, "0": 3.02, "-1": 5.15, "-2": 7.23}, "formation_energy_with_fermi_level_in_mid_gap_eV": 2.72, "growth_for_these_energies": {"favours_the_defect": "most", "chemical_potentials_from_elements_at_0_K_eV": {"Ru": -0.7}, "in_equilibrium_with": ["solid RuP₂ from the Materials Project", "solid Ru₂Al₃ from the Materials Project"]}, "unpaired_electrons": {"+2": 0, "+1": 1, "0": 2, "-2": 0}, "capture_of_a_carrier": {"charge_before": 2, "captures": "electron", "zero_phonon_line_eV": 1.35, "relaxation_energy_eV": 0.23, "mean_phonon_energy_meV": 42, "huang_rhys_factor": 5.4, "classical_barrier_to_nonradiative_capture_eV": 1.39, "emission_peak_if_radiative_eV": 1.12, "emission_width_at_300_K_eV": 0.28}}, "bader_charges": {"method": "Bader's partition of r²SCAN's density in our DFT code, on VASP's structures and spins, in units of e. They are usually much smaller than formal charges.", "by_the_cell's_charge": {"+2": {"guest": -0.23, "nearest_neighbours": [{"element": "Al", "count": 4, "mean_charge": 2.24, "in_the_perfect_crystal": 2.21}, {"element": "P", "count": 6, "mean_charge": -1.97, "in_the_perfect_crystal": -2.21}]}, "+1": {"guest": -0.41, "nearest_neighbours": [{"element": "Al", "count": 4, "mean_charge": 2.24, "in_the_perfect_crystal": 2.21}, {"element": "P", "count": 6, "mean_charge": -2.04, "in_the_perfect_crystal": -2.21}]}, "0": {"guest": -0.58, "nearest_neighbours": [{"element": "Al", "count": 4, "mean_charge": 2.23, "in_the_perfect_crystal": 2.21}, {"element": "P", "count": 6, "mean_charge": -2.11, "in_the_perfect_crystal": -2.21}]}, "−2": {"guest": -1.01, "nearest_neighbours": [{"element": "Al", "count": 6, "mean_charge": 2.21, "in_the_perfect_crystal": 2.21}, {"element": "P", "count": 4, "mean_charge": -2.27, "in_the_perfect_crystal": -2.21}]}}}, "second_code": {"method": "Our DFT code repeated the stable states in r²SCAN as single points on VASP's structures and spins, with its own PAW files and its own energies of the elements. It then searched each for a lower electronic state, with the spin free and the atoms held. The structures, the band edges, any change in a larger supercell and any hydrogen-like estimate are taken from the first calculation, so those aren't checked.", "levels_above_valence_band": {"(+2/+1)": {"VASP_eV": 0.93, "dft_eV": 0.9, "difference_as_percent_of_the_gap": -1.2}, "(+1/0)": {"VASP_eV": 1.45, "dft_eV": 1.41, "difference_as_percent_of_the_gap": -1.5}, "(0/−2)": {"VASP_eV": 2.1, "dft_eV": 2.12, "difference_as_percent_of_the_gap": 0.7}}, "formation_energy_from_the_elements_in_mid_gap": {"VASP_eV": 2.05, "dft_eV": 2.02, "difference_as_percent": -1.8}, "search_by_charge": {"+2": "It found no state more than 0.05 eV lower.", "+1": "It found no state more than 0.05 eV lower.", "0": "It found no state more than 0.05 eV lower.", "−2": "It found no state more than 0.05 eV lower."}}, "g0w0": {"method": "Our DFT code ran G₀W₀ from r²SCAN, without spin–orbit coupling, on the host's own cell, with a k-mesh of 4×4×4, and on the defect's closed shells, with the supercell's 54 sites and one k-point. A closed shell's quasiparticle gives the level with the atoms held, and our own code corrects that for the cell's size, taking its charge as a point. VASP's energy of the relaxation that follows is added where an electron leaves, and subtracted where one arrives. A level that takes several electrons at once is the mean of its steps. These levels weren't converged in the cell's size or checked against measurements, and a d or f level can depend strongly on the functional from which G₀W₀ starts.", "host's_gap_eV": 2.67, "levels": {"(+2/+1)": {"r²SCAN's_level_as_percent_of_HSE06's_gap": 41, "G₀W₀'s_level_above_its_valence_band_eV": 1.07, "as_percent_of_its_gap": 40, "steps": [{"from_charge": 2, "to_charge": 1, "G₀W₀'s_level_with_the_atoms_held_eV": 1.21, "r²SCAN's_relaxation_energy_eV": 0.23, "change_in_a_larger_supercell_eV": 0.08}]}}}}, "HSE06": {"method": {"name": "HSE06 supercell at one k-point, with the atoms relaxed from where r²SCAN left them after a search in PBEsol, and corrected for its size, with r²SCAN's changes of energy in a larger supercell of 128 atoms", "program": "Our DFT code, after the semilocal runs in VASP 6.6.1, with our own scripts for the search, the relaxations and the size correction", "known_error": "As it's run here, against 9 measured levels of interstitials (all in Si or Ge), this method was 0.13 eV off on average, or 12% of the gap (28% at worst), where guessing mid-gap is 26% off. Any that it didn't find in the gap (2) count as at its edge. That missed our pass mark, since it lacked over a fifth of the levels. It gave no value for 1 more. As it's run here, against 33 measured levels of 4d and 5d metals on a site (21 in Si or Ge), this method was 0.12 eV off on average, or 10% of the gap (32% at worst), and mostly too high, where guessing mid-gap is 26% off. Any that it didn't find in the gap (6) count as at its edge. That passed our mark. The tests of the method as it's run here weren't blind: the calculation, and our rules for which values count, were refined after results on those cases had been seen, though nothing was fitted to them."}, "values": {"host_band_gap_eV": 2.28, "stable_charges": [2, 1, 0, -2], "further_charges_may_be_stable": true, "transition_levels": [{"charges": "+2/+1", "above_valence_band_eV": 0.8, "below_conduction_band_eV": 1.48}, {"charges": "+1/0", "above_valence_band_eV": 1.4, "below_conduction_band_eV": 0.88}, {"charges": "0/-2", "above_valence_band_eV": 2.17, "below_conduction_band_eV": 0.11}], "capture_of_a_carrier": {"charge_before": 0, "captures": "hole", "zero_phonon_line_eV": 1.4, "relaxation_energy_eV": 0.25, "mean_phonon_energy_meV": 42, "huang_rhys_factor": 6.1, "classical_barrier_to_nonradiative_capture_eV": 1.29, "emission_peak_if_radiative_eV": 1.15, "emission_width_at_300_K_eV": 0.3}}}, "DD-RSH-CAM": {"method": {"name": "DD-RSH-CAM supercell at one k-point, with the atoms relaxed from where r²SCAN left them after a search in PBEsol, and corrected for its size, with r²SCAN's changes of energy in a larger supercell of 128 atoms", "program": "Our DFT code, after the semilocal runs in VASP 6.6.1, with our own scripts for the search, the relaxations and the size correction", "known_error": "As it's run here, against 9 measured levels of interstitials (all in Si or Ge), this method was 0.23 eV off on average, or 20% of the gap (54% at worst), and mostly too high, where guessing mid-gap is 26% off. Any that it didn't find in the gap (2) count as at its edge. That missed our pass mark, since it lacked over a fifth of the levels. It gave no value for 1 more. As it's run here, against 31 measured levels of 4d and 5d metals on a site (21 in Si or Ge), this method was 0.17 eV off on average, or 13% of the gap (32% at worst), and mostly too high, where guessing mid-gap is 25% off. Any that it didn't find in the gap (6) count as at its edge. That passed our mark. It gave no value for 2 more. The tests of the method as it's run here weren't blind: the calculation, and our rules for which values count, were refined after results on those cases had been seen, though nothing was fitted to them."}, "values": {"host_band_gap_eV": 2.49, "stable_charges": [2, 1, 0], "transition_levels": [{"charges": "+2/+1", "above_valence_band_eV": 0.82, "below_conduction_band_eV": 1.67}, {"charges": "+1/0", "above_valence_band_eV": 1.39, "below_conduction_band_eV": 1.1}], "capture_of_a_carrier": {"charge_before": 0, "captures": "hole", "zero_phonon_line_eV": 1.39, "relaxation_energy_eV": 0.27, "mean_phonon_energy_meV": 42, "huang_rhys_factor": 6.4, "classical_barrier_to_nonradiative_capture_eV": 1.17, "emission_peak_if_radiative_eV": 1.12, "emission_width_at_300_K_eV": 0.31}}}}, "agreement": "The functionals r²SCAN, HSE06 and DD-RSH-CAM agree that this defect can turn positive (a donor level), but not on whether it can also turn negative (an acceptor level): in r²SCAN and HSE06 it is stable at a charge of +2, +1, 0 and −2; in DD-RSH-CAM at +2, +1 and 0. A level counts here however deep it is, and needn't dope the crystal. Further charges may be stable in r²SCAN and HSE06. Of the levels that can be compared, (+2/+1) differs most: r²SCAN, HSE06 and DD-RSH-CAM put it 41%, 35% and 33% of the way up their gaps, and differ by 8% of the gap. These results aren't independent: the hybrids start from r²SCAN's structures and spins, or from each other's, and try no other charge, and r²SCAN takes HSE06's band edges.", "formation_energy_from_the_elements_in_mid_gap": {"about": "The guest comes from its element at 0 K, and any atom that it replaces returns to its own, so no compound limits their chemical potentials. The Fermi level is in the middle of HSE06's gap, and each method has its own lowest charge there. The elements have r²SCAN's structures and magnetic orders in each method, but for weak moments and moves worth under 0.05 eV, and any change that r²SCAN found in a larger supercell is added in each. Unless it's noted otherwise, the r²SCAN and rev-vdW-DF2 values are VASP's, shifted by our DFT code's difference from it on single points in r²SCAN. The HSE06 value comes from the same code and supercells as its levels, with no dispersion forces. The rev-vdW-DF2 value comes from single points in VASP on r²SCAN's structures and spins, at each charge within 0.5 eV of the lowest in r²SCAN. HSE06's and rev-vdW-DF2's formation energies haven't been checked against measurements. HSE06's value rests on elemental Ru, and a hybrid is poorly suited to a metal with partly filled d bands.", "r²SCAN": {"program": "VASP, shifted towards our DFT code", "charge": 1, "energy_eV": 2.02}, "HSE06": {"program": "our DFT code", "charge": 1, "energy_eV": 1.59, "by_charge_with_fermi_level_at_valence_band_top_eV": {"+2": -0.35, "+1": 0.45, "0": 1.85, "−2": 6.19}}, "rev-vdW-DF2": {"program": "VASP, shifted towards our DFT code", "charge": 1, "energy_eV": 2.26}, "agreement": {"on_the_sign": "they agree", "spread_eV": 0.67, "spread_as_percent_of_the_mean_size": 34}}, "explaining_quantities": {"about": "These are for the first supercell, and the charges that came out stable, except those whose energy is only an estimate. Each functional relaxes from the last one's structure, and stops once it's predicted to gain under 8 meV more (16 in r²SCAN, after its first step), so distances may be a few hundredths of an Å off its own minimum, or still the last one's. One k-point can split bonds that should be equal, by as much as 6% for a soft centre in a narrow gap, and so a splitting of that size doesn't show a real distortion. A guest's move off its site may be false too. Orbitals are Kohn–Sham ones at the supercell's one k-point, which misses the band edges, and count from that functional's own valence-band top with no correction for the cell's charge, so they aren't transition levels. The nearest atoms needn't all be bonded.", "host_band_edges_on_r²SCAN's_structure_with_the_mean_potentials_aligned": {"r²SCAN": {"valence_band_top_eV": 0.0, "conduction_band_bottom_eV": 1.93}, "HSE06": {"valence_band_top_eV": -0.3, "conduction_band_bottom_eV": 1.98}}, "host_static_permittivity_in_r²SCAN_principal_values": [9.5, 9.5, 9.5], "r²SCAN": {"moments_and_shares": "within VASP's atomic spheres", "by_charge": {"+2": {"nearest_atoms_Å": {"Al": [2.51, 2.52, 2.54, 2.54], "P": [2.67, 2.68, 2.68, 2.68, 2.68, 2.69]}, "largest_move_of_a_host_atom_Å": 0.16, "the_cell's_moment_μB": 0, "highest_filled_orbital": {"eV": -0.2, "percent_on_the_guest": 3}, "lowest_empty_orbital": {"eV": 1.19, "percent_on_the_guest": 68}}, "+1": {"nearest_atoms_Å": {"Al": [2.48, 2.49, 2.51, 2.51], "P": [2.64, 2.64, 2.71, 2.72, 2.77, 2.8]}, "largest_move_of_a_host_atom_Å": 0.14, "the_cell's_moment_μB": 1, "moment_on_the_guest_μB": 0.71, "highest_filled_orbital": {"eV": 0.94, "percent_on_the_guest": 67}, "lowest_empty_orbital": {"eV": 1.37, "percent_on_the_guest": 68}}, "0": {"nearest_atoms_Å": {"Al": [2.46, 2.46, 2.48, 2.48], "P": [2.72, 2.73, 2.74, 2.74, 2.74, 2.77]}, "largest_move_of_a_host_atom_Å": 0.1, "the_cell's_moment_μB": 2, "moment_on_the_guest_μB": 1.38, "highest_filled_orbital": {"eV": 1.22, "percent_on_the_guest": 68}, "lowest_empty_orbital": {"eV": 2.41, "percent_on_the_guest": 60}}, "-2": {"no_atom_moved_in_this_functional": true, "nearest_atoms_Å": {"P": [2.47, 2.47, 2.48, 2.49], "Al": [2.65, 2.66, 2.66, 2.67, 2.68, 2.68]}, "largest_move_of_a_host_atom_Å": 0.13, "the_cell's_moment_μB": 0, "highest_filled_orbital": {"eV": 1.33, "percent_on_the_guest": 66}, "lowest_empty_orbital": {"eV": 2.65, "percent_on_the_guest": 16}}}}, "HSE06": {"moments_and_shares": "Hirshfeld's and Voronoi's, in our DFT code", "by_charge": {"+2": {"nearest_atoms_Å": {"Al": [2.53, 2.53, 2.56, 2.56], "P": [2.66, 2.66, 2.66, 2.67, 2.67, 2.68]}, "largest_move_of_a_host_atom_Å": 0.17, "the_cell's_moment_μB": 0, "highest_filled_orbital": {"eV": -0.24, "percent_on_the_guest": 1}, "lowest_empty_orbital": {"eV": 1.77, "percent_on_the_guest": 42}}, "+1": {"nearest_atoms_Å": {"Al": [2.49, 2.5, 2.52, 2.53], "P": [2.63, 2.63, 2.67, 2.67, 2.79, 2.82]}, "largest_move_of_a_host_atom_Å": 0.16, "the_cell's_moment_μB": 1, "moment_on_the_guest_μB": 0.69, "highest_filled_orbital": {"eV": 0.7, "percent_on_the_guest": 38}, "lowest_empty_orbital": {"eV": 2.04, "percent_on_the_guest": 41}}, "0": {"nearest_atoms_Å": {"Al": [2.47, 2.47, 2.49, 2.49], "P": [2.72, 2.73, 2.73, 2.73, 2.74, 2.75]}, "largest_move_of_a_host_atom_Å": 0.11, "the_cell's_moment_μB": 2, "moment_on_the_guest_μB": 1.35, "highest_filled_orbital": {"eV": 1.07, "percent_on_the_guest": 40}, "lowest_empty_orbital": {"eV": 2.85, "percent_on_the_guest": 6}}, "-2": {"nearest_atoms_Å": {"P": [2.47, 2.47, 2.48, 2.49], "Al": [2.64, 2.65, 2.66, 2.66, 2.67, 2.67]}, "largest_move_of_a_host_atom_Å": 0.12, "the_cell's_moment_μB": 0, "highest_filled_orbital": {"eV": 1.27, "percent_on_the_guest": 38}, "lowest_empty_orbital": {"eV": 3.04, "percent_on_the_guest": 2}}}}, "DD-RSH-CAM": {"moments_and_shares": "Hirshfeld's and Voronoi's, in our DFT code", "by_charge": {"+2": {"nearest_atoms_Å": {"Al": [2.53, 2.53, 2.56, 2.56], "P": [2.66, 2.66, 2.66, 2.67, 2.67, 2.68]}, "largest_move_of_a_host_atom_Å": 0.17, "the_cell's_moment_μB": 0, "highest_filled_orbital": {"eV": -0.25, "percent_on_the_guest": 1}, "lowest_empty_orbital": {"eV": 2.14, "percent_on_the_guest": 41}}, "+1": {"nearest_atoms_Å": {"Al": [2.49, 2.5, 2.52, 2.52], "P": [2.63, 2.64, 2.67, 2.68, 2.8, 2.82]}, "largest_move_of_a_host_atom_Å": 0.16, "the_cell's_moment_μB": 1, "moment_on_the_guest_μB": 0.76, "highest_filled_orbital": {"eV": 0.45, "percent_on_the_guest": 32}, "lowest_empty_orbital": {"eV": 2.35, "percent_on_the_guest": 39}}, "0": {"nearest_atoms_Å": {"Al": [2.46, 2.47, 2.49, 2.49], "P": [2.72, 2.74, 2.74, 2.74, 2.74, 2.76]}, "largest_move_of_a_host_atom_Å": 0.1, "the_cell's_moment_μB": 2, "moment_on_the_guest_μB": 1.47, "highest_filled_orbital": {"eV": 0.78, "percent_on_the_guest": 34}, "lowest_empty_orbital": {"eV": 3.07, "percent_on_the_guest": 4}}}}}, "structure": {"host": {"relaxed_in": "r²SCAN", "relaxed_by": "our DFT code", "cell": {"a": 5.478}, "sites": [["Al", "4a", 0, 0, 0], ["P", "4c", 0.25, 0.25, 0.25]], "starting_structure": "a measured one from the Crystallography Open Database"}, "defect_in_r²SCAN": {"supercell_vectors_Å": [[-8.218, 0.0, 8.218], [0.0, 8.218, 8.218], [-8.218, 8.218, 0.0]], "the_16_nearest_atoms_from_the_guest_by_charge_Å": {"+2": [["Al", -1.45, 1.44, -1.46], ["Al", 1.46, 1.44, 1.46], ["Al", -1.46, -1.48, 1.47], ["Al", 1.47, -1.48, -1.46], ["P", 0.01, 2.67, 0.0], ["P", -2.68, -0.02, 0.02], ["P", 0.02, -0.02, -2.68], ["P", 2.68, -0.01, -0.01], ["P", -0.01, -0.01, 2.68], ["P", 0.0, -2.69, 0.0], ["Al", -1.39, 4.09, 1.39], ["Al", 1.39, 4.09, -1.39], ["Al", -4.1, 1.38, 1.4], ["Al", 1.4, 1.38, -4.1], ["Al", -4.1, -1.4, -1.38], ["Al", -1.38, -1.4, -4.1]], "+1": [["Al", -1.4, 1.46, -1.44], ["Al", 1.4, 1.47, 1.44], ["Al", 1.41, -1.51, -1.44], ["Al", -1.4, -1.51, 1.45], ["P", -2.64, -0.02, 0.02], ["P", 2.64, -0.02, -0.02], ["P", 0.01, -0.02, -2.71], ["P", -0.01, -0.02, 2.72], ["P", 0.0, 2.77, 0.0], ["P", 0.0, -2.8, 0.0], ["Al", -4.05, -1.39, -1.37], ["Al", -4.06, 1.37, 1.4], ["Al", 4.06, 1.37, -1.39], ["Al", 4.06, -1.39, 1.38], ["Al", 1.39, 1.36, -4.1], ["Al", -1.38, 1.36, 4.11]], "0": [["Al", -1.42, 1.41, -1.43], ["Al", 1.43, 1.41, 1.43], ["Al", -1.42, -1.45, 1.43], ["Al", 1.42, -1.45, -1.42], ["P", 0.0, 2.72, 0.0], ["P", -2.73, -0.02, 0.0], ["P", 2.74, -0.02, 0.0], ["P", 0.0, -0.02, -2.74], ["P", 0.0, -0.02, 2.74], ["P", 0.0, -2.77, 0.0], ["Al", -1.37, 4.08, 1.37], ["Al", 1.38, 4.08, -1.37], ["Al", -4.1, 1.35, 1.38], ["Al", 4.1, 1.35, -1.37], ["Al", 1.38, 1.35, -4.1], ["Al", -1.37, 1.35, 4.11]], "-2": [["P", 1.44, -1.41, 1.43], ["P", -1.43, -1.41, -1.45], ["P", -1.41, 1.46, 1.42], ["P", 1.43, 1.45, -1.44], ["Al", -2.65, -0.01, 0.01], ["Al", 0.01, -2.66, -0.01], ["Al", 0.0, -0.01, 2.66], ["Al", 0.01, 2.67, 0.0], ["Al", 2.68, -0.01, -0.02], ["Al", 0.02, -0.01, -2.68], ["P", -4.08, 1.35, -1.36], ["P", -4.08, -1.37, 1.36], ["P", -1.35, -4.1, 1.35], ["P", -1.35, 4.09, -1.37], ["P", -1.35, -1.37, 4.09], ["P", 1.37, 1.35, 4.09]]}}}, "notes": {"on all the methods": ["Charges from +4 to −2 were calculated, in a supercell of 54 atoms whose images lie 11.6 Å apart. There, at one mean-value k-point, away from Γ, VASP relaxed 89 defect structures with PBEsol, and then, with r²SCAN, the best at each charge that the defect held. A relaxation stops, often at its first step in the second functional, once it is predicted to gain under 4 meV more in the first or 8 meV in the second (16 after its first step), and that gain is counted. One that runs out of steps may have up to 50 meV left. The size correction (after Kumagai and Oba) uses a static permittivity of 9.5. Of the structures in PBEsol, 52 began from random places, at charges of +2, +1, 0, −1 and −2. Where PBEsol left other forms near the best there, the lowest few were relaxed in r²SCAN too. Last, eight in PBEsol began from the best structure of a nearby charge. That stage found no clearly lower state that is counted. Afterwards the best structure was relaxed again in r²SCAN with another net moment: 5 μB at +3 and 4 μB at +2. Such starting structures were picked by the spins that a hybrid or a second code had found in a first pass, by close d orbitals, or by the next charge's new spin. That gave a lower state, in the first supercell by 0.08 eV at +3 (from 3 to 5 μB).", "Only its likeliest places and some random ones were calculated, so a lower one may have been missed.", "A guest that takes a host atom's site, and leaves that atom between the others, can count as this defect too, but the search often misses such forms. The values aren't compared with those of the two as separate defects, which may cost less.", "Only the nearest neighbours are listed, so longer bonds may be left out.", "Every value leaves out spin–orbit coupling, which in r²SCAN narrows the host's gap by 0.02 eV (1%).", "The host was relaxed with its symmetry kept. On a coarser k-mesh that both codes took, VASP's gap with the supercell's PAW files differs from our DFT code's in HSE06 by +0.004 eV (+0.2%), and in DD-RSH-CAM by +0.014 eV (+0.6%).", "DD-RSH-CAM's share of exact exchange comes from the electronic permittivity in r²SCAN, and wasn't made self-consistent. Fitted to the screening in the random-phase approximation on r²SCAN's bands, its inverse range is 1.23 Å⁻¹.", "The search can still miss a lower structure. In 91 settled defects of a random sample, twelve further random starting structures at each charge that they held lowered the least energy at some Fermi level by over 0.1 eV in 11, in r²SCAN's first supercell. The median of those falls was 0.4 eV (17% of the gap), and the largest 1.9 eV. Counting unstable charges too, 27 of 424 states fell by over 0.1 eV. This record's values include no such further random structures.", "To scale any error here, 0.1 eV is 4.4% of this crystal's gap in HSE06. The tests and other runs of ours that the methods' notes cite mostly used earlier builds of the programs."], "on r²SCAN": ["Aligned by the mean electrostatic potential, HSE06's valence-band top lies 0.30 eV below r²SCAN's, and its conduction-band bottom 0.05 eV above r²SCAN's, whose gap is 1.93 eV with the supercell's settings. Unless it is said below, a deep level stays put while those edges move, so its depth changes by that edge's shift.", "With r²SCAN, VASP also relaxed the states that are stable or nearly so in a larger supercell, of 128 atoms whose images lie 15.5 Å apart, and corrected them likewise. That changed their energies by −0.10 eV at +2, −0.02 eV at +1, 0.00 eV at 0, +0.01 eV at −1 and −0.13 eV at −2. The results include those changes, while the structures and the relaxation that follows a capture are the first cell's. Any other charge takes the change of the nearest one that was repeated. Counting from the valence-band top, the first cell alone gave (+2/+1) at 0.85 eV; (+1/0) at 1.43 eV; (0/−1) at 2.11 eV; (−1/−2) at 2.22 eV.", "The level (0/−2) takes more than one electron at once, but there the charge −1 lies 0.02 eV higher, so near that a negative U isn't shown.", "At a charge of +2, it has 4 Al at 2.51 to 2.54 Å and 6 P at 2.68 Å. At a charge of +1, with one unpaired electron and 84% of the atoms' spin on one Ru, it has 4 Al at 2.48 to 2.51 Å and 6 P at 2.64 to 2.80 Å. At a charge of 0, with two unpaired electrons and 86% of the atoms' spin on one Ru, it has 4 Al at 2.46 to 2.48 Å and 6 P at 2.72 to 2.77 Å. At a charge of −2, it has 4 P at 2.48 Å and 6 Al at 2.65 to 2.68 Å.", "From its element at 0 K, whatever else that would form, it costs 0.70 eV less.", "At a charge of +2 the defect can capture an electron from the conduction-band bottom, which frees 1.35 eV. The atoms then move, by 1.5 amu^½ Å in mass-weighted distance, and give 0.23 eV to phonons, so the emission peaks at 1.12 eV. Of that relaxation, 0.06 eV is the correction for the cell's size, mostly for the ions' polarisation beyond it. The motion and its forces are only those within the cell. By the forces that set off that motion, the phonons' mean energy is 42 meV, and so the Huang–Rhys factor is 5.4. That makes the band 0.23 eV wide at half its height in the cold, and 0.28 eV at 300 K. The two states' parabolas cross 1.4 eV up, which is the classical barrier to capture without light. Any error in HSE06's gap passes into these energies. Stiff modes rule the phonons' mean energy, so the Huang–Rhys factor is a lower bound. This isn't the light of a transition within Ru's own d or f shells, which wasn't calculated. In our tests of an earlier version of this method in GaN, emission peaks were 0.15 to 0.9 eV too low, or 4 to 26% of its gap.", "Where Ru has a partly filled d or f shell, its levels are less sure, since r²SCAN misplaces such a shell. That near the conduction-band bottom, and at so high a charge, (0/−2) may not lie in the gap at all, given the error of the correction for the cell's size.", "With the Fermi level at the valence-band top, the formation energy is 3.14 eV at a charge of +4 and 2.26 eV at +3. By these runs those charges are never stable, and in a larger cell the defect may not keep them.", "The chemical potentials rest on energies at 0 K in r²SCAN, by our DFT code, of the elements, the host and any competing phases, each relaxed within its symmetry and searched for lower magnetic states in small cells. Those phases were picked from lists of known and predicted crystals by earlier calculations and learned potentials' estimates, so one may have been missed. Unmeasured cells that seem to be only the host with a little of the guest weren't counted."], "on HSE06": ["Our DFT code then relaxed the perfect cell and eight of the defect's structures in HSE06, on the same lattice. The perfect cell's atoms hardly moved. The valence-band top is the perfect cell's highest level, moved by HSE06's step from its k-point to the true top, and the gap of 2.3 eV is HSE06's by our DFT code.", "At each structure's end our DFT code searched for a lower electronic state, with the net spin free. The atoms were held in that search, so it can miss a state that is lower only once they have moved. At a charge of +4 it found a state 0.15 eV lower, with a net moment of 4.0 μB, which isn't counted, since a carrier is in a band or a wide orbital there, which gains too much by exchange with itself in so small a cell.", "With r²SCAN, VASP also relaxed the states that are stable or nearly so in a larger supercell, of 128 atoms whose images lie 15.5 Å apart, and corrected them likewise. That changed their energies by −0.10 eV at +2, −0.02 eV at +1, 0.00 eV at 0, +0.01 eV at −1 and −0.13 eV at −2. HSE06 wasn't run in that cell, and its energies at those charges are given the same changes. Any other charge takes the change of the nearest one that was repeated.", "As the Fermi level rises through the gap, the defect's charge goes from +2 to +1, then 0, then −2. (+2/+1) lies 0.80 eV above the valence-band top and 1.48 eV below the conduction-band bottom. (+1/0) lies 1.40 eV above the valence-band top and 0.88 eV below the conduction-band bottom. (0/−2) lies 2.17 eV above the valence-band top and 0.11 eV below the conduction-band bottom. It takes more than one electron at once, but there the charge −1 lies 0.05 eV higher, so near that a negative U isn't shown.", "Counting from the valence-band top, the study from r²SCAN's energies, in the same gap, has (+2/+1) at 0.93 eV; (+1/0) at 1.45 eV; (0/−2) at 2.10 eV.", "At a charge of +2, it has 4 Al at 2.53 to 2.56 Å and 6 P at 2.67 Å. At a charge of +1, with one unpaired electron and 68% of the atoms' spin on one Ru, it has 4 Al at 2.49 to 2.53 Å and 6 P at 2.63 to 2.82 Å. At a charge of 0, with two unpaired electrons and 67% of the atoms' spin on one Ru, it has 4 Al at 2.47 to 2.49 Å and 6 P at 2.72 to 2.75 Å. At a charge of −2, it has 4 P at 2.47 to 2.49 Å and 6 Al at 2.64 to 2.67 Å.", "The defect's own relaxation in HSE06 gained 0.03 eV at +4, 0.02 eV at +3, 0.02 eV at +2, 0.02 eV at +1, 0.01 eV at 0, 0.01 eV at −1 and 0.01 eV at −2.", "At a charge of 0 the defect can capture a hole from the valence-band top, which frees 1.40 eV. The atoms then move, by 1.7 amu^½ Å in mass-weighted distance, and give 0.25 eV to phonons, so the emission peaks at 1.15 eV. Of that relaxation, 0.06 eV is the correction for the cell's size, mostly for the ions' polarisation beyond it. The motion and its forces are only those within the cell. By the forces that set off that motion, the phonons' mean energy is 42 meV, and so the Huang–Rhys factor is 6.1. That makes the band 0.24 eV wide at half its height in the cold, and 0.30 eV at 300 K. The two states' parabolas cross 1.3 eV up, which is the classical barrier to capture without light. Any error in HSE06's gap passes into these energies. Stiff modes rule the phonons' mean energy, so the Huang–Rhys factor is a lower bound. This isn't the light of a transition within Ru's own d or f shells, which wasn't calculated. This hybrid's light, as it's calculated here, wasn't checked against measurement.", "Where Ru has a partly filled d or f shell, its levels are less sure, since its starting structures and spins come from semilocal functionals, and a hybrid too can misplace such a shell. That near the conduction-band bottom, and at so high a charge, (0/−2) may not lie in the gap at all, given the error of the correction for the cell's size."], "on DD-RSH-CAM": ["Our DFT code then relaxed the perfect cell and eight of the defect's structures in DD-RSH-CAM, on the same lattice. The perfect cell's atoms hardly moved. The valence-band top is the perfect cell's highest level, moved by DD-RSH-CAM's step from its k-point to the true top, and the gap of 2.5 eV is DD-RSH-CAM's by our DFT code. DD-RSH-CAM's share of exact exchange falls from 100% at short range to 14% at long range, which is the inverse of the crystal's electronic permittivity, and is half way between at 0.4 Å.", "At each structure's end our DFT code searched for a lower electronic state, with the net spin free. The atoms were held in that search, so it can miss a state that is lower only once they have moved. At a charge of +4 the state that counts is that search's, with four unpaired electrons, and lies 0.39 eV below the state with two unpaired electrons from which the search began, which is part of its gain on relaxing.", "With r²SCAN, VASP also relaxed the states that are stable or nearly so in a larger supercell, of 128 atoms whose images lie 15.5 Å apart, and corrected them likewise. That changed their energies by −0.10 eV at +2, −0.02 eV at +1, 0.00 eV at 0, +0.01 eV at −1 and −0.13 eV at −2. DD-RSH-CAM wasn't run in that cell, and its energies at those charges are given the same changes. Any other charge takes the change of the nearest one that was repeated.", "As the Fermi level rises through the gap, the defect's charge goes from +2 to +1, then 0. (+2/+1) lies 0.82 eV above the valence-band top and 1.67 eV below the conduction-band bottom. (+1/0) lies 1.39 eV above the valence-band top and 1.10 eV below the conduction-band bottom. No negative state was found to be stable in the gap (though the crossing (0/−2) lies only 0.01 eV inside the conduction band).", "Counting from the valence-band top, the study from r²SCAN's energies, in HSE06's gap of 2.3 eV, has (+2/+1) at 0.93 eV; (+1/0) at 1.45 eV; (0/−2) at 2.10 eV. That puts (+2/+1) 1.35 eV, (+1/0) 0.84 eV and (0/−2) 0.18 eV below HSE06's conduction-band bottom.", "At a charge of +2, it has 4 Al at 2.53 to 2.56 Å and 6 P at 2.67 Å. At a charge of +1, with one unpaired electron and 72% of the atoms' spin on one Ru, it has 4 Al at 2.49 to 2.52 Å and 6 P at 2.63 to 2.82 Å. At a charge of 0, with two unpaired electrons and 73% of the atoms' spin on one Ru, it has 4 Al at 2.46 to 2.49 Å and 6 P at 2.72 to 2.76 Å.", "At a charge of −2 it can rearrange, but the best such structure that was found misses being stable by 0.02 eV where it comes nearest: it has 4 P at 2.46 to 2.49 Å and 6 Al at 2.64 to 2.67 Å.", "The defect's own relaxation in DD-RSH-CAM gained 0.42 eV at +4, 0.02 eV at +3, 0.02 eV at +2, 0.02 eV at +1, 0.01 eV at 0, 0.01 eV at −1 and 0.01 eV at −2.", "At a charge of 0 the defect can capture a hole from the valence-band top, which frees 1.39 eV. The atoms then move, by 1.8 amu^½ Å in mass-weighted distance, and give 0.27 eV to phonons, so the emission peaks at 1.12 eV. Of that relaxation, 0.06 eV is the correction for the cell's size, mostly for the ions' polarisation beyond it. The motion and its forces are only those within the cell. By the forces that set off that motion, the phonons' mean energy is 42 meV, and so the Huang–Rhys factor is 6.4. That makes the band 0.25 eV wide at half its height in the cold, and 0.31 eV at 300 K. The two states' parabolas cross 1.2 eV up, which is the classical barrier to capture without light. Any error in DD-RSH-CAM's gap passes into these energies. Stiff modes rule the phonons' mean energy, so the Huang–Rhys factor is a lower bound. This isn't the light of a transition within Ru's own d or f shells, which wasn't calculated. This hybrid's light, as it's calculated here, wasn't checked against measurement.", "Where Ru has a partly filled d or f shell, its levels are less sure, since its starting structures and spins come from semilocal functionals, and a hybrid too can misplace such a shell."]}, "run_times": ["HSE06 single point, with a search for lower states, in our DFT code, 2 runs (54 to 55 atoms): 120 to 308 s each on 8 vCPUs (Intel Xeon).", "HSE06 relaxation, with a search for lower states, in our DFT code, 9 runs (54 to 55 atoms): 40 to 1,135 s each on 8 vCPUs (AMD EPYC, Intel Xeon).", "HSE06 band edges of the host in our DFT code (2 atoms): 8 s on 16 vCPUs (AMD EPYC).", "DD-RSH-CAM single point, with a search for lower states, in our DFT code, 2 runs (54 to 55 atoms): 97 to 405 s each on 8 vCPUs (AMD EPYC).", "DD-RSH-CAM relaxation, with a search for lower states, in our DFT code, 9 runs (54 to 55 atoms): 124 to 1,411 s each on 8 vCPUs (Intel Xeon).", "DD-RSH-CAM band edges of the host in our DFT code (2 atoms): 9 s on 16 vCPUs (AMD EPYC).", "HSE06 single point of a reference in our DFT code (2 atoms): 35 s on 8 vCPUs (AMD EPYC).", "r²SCAN single point, with a search for lower states, in our DFT code, 5 runs (54 to 55 atoms): 37 to 111 s each on 8 vCPUs (AMD EPYC, Intel Xeon).", "r²SCAN single point of a reference in our DFT code (2 atoms): 6 s on 8 vCPUs (AMD EPYC).", "G₀W₀ of the host in our DFT code (2 atoms): 8 s on 16 vCPUs (AMD EPYC).", "G₀W₀ of a doped supercell in our DFT code (55 atoms): 104 s on 16 vCPUs (Intel Xeon)."]}